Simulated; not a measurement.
{"formula": "Rb3IrO2", "space_group": "Pnnm", "property": "relaxed structure and formation energy", "method": {"name": "r²SCAN+rVV10", "program": "dft"}, "notes": ["A learned potential took the relaxation's first steps, and DFT finished it. No distortion of lower symmetry was looked for, except any that an order of spins or orbitals brings, so the crystal may be unstable against one.", "The values with spin–orbit coupling rest on a further run, with no atom moved and the spins started along c. All the others leave it out.", "The hull is built from a list of measured and predicted phases of these elements, in the same method. Most of those were relaxed by a learned potential and then loosely by DFT, which in a few left the potential's cell as it was.", "In our tests the cohesive energies of 22 transition metals missed by 0.4 eV per atom on average, and a compound carries its elements' errors in proportion.", "A label such as Rb1 counts that element's sites, in the structure's order.", "The formation energy is relative to bcc Rb, fcc Ir and O₂ molecules.", "Its gap is called direct or indirect in the zone of the magnetic cell, which is twice as large as the crystal's primitive cell and folds its bands.", "Without a U, the gap in r²SCAN+rVV10 of a compound with moments on an open d shell can be several times too narrow.", "With spin–orbit coupling a gap in r²SCAN+rVV10 is usually too narrow, so it needn't be nearer the real one than the gap without.", "The magnetic orders were compared without spin–orbit coupling, which is strong on Ir, and can change which is lowest.", "r²SCAN+rVV10 can choose the wrong magnetic order, or give one to a crystal that really has none."], "structure": {"cell": {"a": 5.937, "b": 10.889, "c": 4.587}, "sites": [["Rb", "2a", 0, 0, 0], ["Rb", "4g", 0.3987, 0.2353, 0], ["Ir", "2c", 0, 0.5, 0], ["O", "4g", 0.2428, 0.6117, 0]], "relaxed_in": "r²SCAN+rVV10", "before_relaxation": {"source": "a calculated one from the Alexandria database", "space_group": "Pnnm", "cell": {"a": 6.098, "b": 11.332, "c": 4.712}, "sites": [["Rb", "2a", 0, 0, 0], ["Rb", "4g", 0.43, 0.224, 0], ["Ir", "2c", 0, 0.5, 0], ["O", "4g", 0.2329, 0.612, 0]]}}, "values": {"formation_energy_eV_per_atom": -1.004, "energy_above_hull_meV_per_atom": 75, "cohesive_energy_eV_per_atom": 3.64, "band_gap_eV": 1.7, "gap_is_direct": false, "least_direct_gap_eV": 1.71, "density_g_per_cm3": 5.38, "volume_Å3_per_atom": 24.71, "magnetic_order": "antiferromagnetic", "kind_of_order_is_decided_in_this_method": true, "net_moment_μB_per_formula_unit": 0.0, "formation_energy_with_spin_orbit_eV_per_atom": -0.998, "band_gap_with_spin_orbit_eV": 1.56, "dimensions_of_bonding": 3, "is_polar": false, "nearest_neighbours_Å": {"Ir–O": 1.89, "Rb–O": 2.7}, "neighbours": {"Rb1": "4 O at 3.01 Å [RbO₄ square, angles 81 to 99°]", "Rb2": "3 O (1 at 2.70 and 2 at 2.79 Å) [RbO₃, with angles of 111 and 122°]", "Ir": "2 O at 1.89 Å (180° apart)", "O": "1 Ir at 1.89 Å and 5 Rb (1 at 2.70, 2 at 2.79 and 2 at 3.01 Å) [OIrRb₅ octahedron, uneven bonds, angles 74 to 111°]"}, "shortest_distances_of_other_pairs_Å": {"Rb–Rb": 3.49, "Rb–Ir": 3.49}, "lowest_mixture_of_other_formulas": [{"formula": "Rb2O", "space_group": "Fm-3m", "share_of_atoms": 0.5, "formation_energy_eV_per_atom": -1.123, "structure_is_from": "the Materials Project"}, {"formula": "Rb4IrO4", "space_group": "C2/m", "share_of_atoms": 0.375, "formation_energy_eV_per_atom": -1.381, "structure_is_by_analogy": true}, {"formula": "Ir", "share_of_atoms": 0.125}], "energy_above_that_mixture_meV_per_atom": 75}, "notes_on_the_results": {"notes": ["Another structure of this formula, one built by analogy with a form of Rb₃CoO₂, in space group Pnma, lies 50 meV per atom below the crystal. That structure has a formation energy of −1.054 eV per atom and 24.4 Å³ per atom, and is listed with 24 atoms in its primitive cell. On its own mesh of k-points, that structure's gap is 1.7 eV in r²SCAN+rVV10 (a full calculation may find another magnetic order, and a gap that differs by about 1 eV)."], "on_the_method": {"known_error": "On compounds with a large volume per atom in our tests, it missed measured formation enthalpies by 0.06 eV per atom and volumes by 1.7% on average. Its competing phases and elements may have used any of our builds. Put on one zero, their energies agreed within 0.13 meV per atom in nine of ten, but about one magnetic run in fifty ended in another state."}}, "run_times": {"relaxation_and_ground_state": ["The learned potential PET-MAD, first guess at the structure, which DFT may not use (12 atoms): 22 s on 4 vCPUs (AMD EPYC).", "r²SCAN+rVV10 single point, 7 runs (12 atoms): from 9 s (36 k-points, spin-polarised, light settings) to 34 s (40 k-points, spin-polarised, light settings) on 4 vCPUs (Intel Xeon), summing to 1.7 min.", "r²SCAN+rVV10 single point, 8 runs (spin-polarised): from 4 s (24 atoms, 24 k-points, light settings) to 32 s (24 atoms, 20 k-points, light settings) on 16 vCPUs, summing to 1.8 min.", "r²SCAN+rVV10 relaxation (12 atoms, 36 k-points, spin-polarised, 6 steps): 8 s on 16 vCPUs (Intel Xeon).", "r²SCAN+rVV10 single point with band energies, 3 runs (24 atoms, spin-polarised): from 16 s (72 k-points, bands at 16 k-points) to 3.2 min (72 k-points, bands at 55 k-points) on 16 vCPUs, summing to 3.8 min.", "r²SCAN+rVV10+SOC single point with band energies, 2 runs (24 atoms, 12 k-points): 51 s (bands at 13 k-points) and 56 s (with a search for the band edges over many further k-points) on 16 vCPUs (Intel Xeon).", "Together these used 2.2 vCPU-hours."]}}